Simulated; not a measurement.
{"formula": "WPd2Au", "space_group": "P4/mmm", "property": "plasma frequency and Fermi velocity", "method": {"name": "r²SCAN", "program": "The DFT code and BoltzTraP2 26.3.1", "known_error": "In our tests on 28 metals, its plasma frequencies missed the measured ones by 13% in the median and were mostly too high, most of all in the magnets Fe and FeSn, at 1.7 and 2.6 times the measured."}, "notes": ["BoltzTraP2 interpolated the bands from 300 irreducible k-points. The sums over the Fermi surface are at 300 K, without spin–orbit coupling. The plasma frequency is Drude's, unscreened. All electrons are taken to have one mean free path λ, which isn't calculated. Correlations that make electrons heavier are left out."], "structure": {"cell": {"a": 2.781, "c": 8.088}, "sites": [["W", "1a", 0, 0, 0], ["Pd", "2h", 0.5, 0.5, 0.2352], ["Au", "1b", 0, 0, 0.5]], "relaxed_in": "r²SCAN", "starting_structure": "a calculated one from the Alexandria database"}, "values": {"plasma_frequency_eV": 6.4, "rms_fermi_velocity_1e5_m_per_s": 7.11, "resistivity_times_mean_free_path_1e-16_ohm_m2": 9.38, "lowest_plasma_frequency_eV": 5.24, "highest_plasma_frequency_eV": 6.9, "resistivity_times_mean_free_path_along_best_axis_1e-16_ohm_m2": 8.21, "resistivity_times_mean_free_path_along_worst_axis_1e-16_ohm_m2": 13.1}, "ground_state": {"method": "r²SCAN", "program": "dft", "energy_above_hull_meV_per_atom": 26, "magnetic_order": "none"}, "notes_on_the_results": {"notes": ["The plasma frequency is 6.90 eV in the ab plane and 5.24 along c, with a root mean square of 6.40. On their own k-mesh, these sums have 0.48 states per eV and atom at the Fermi level.", "The resistivity times λ is 8.21 × 10⁻¹⁶ Ω m² in the ab plane and 13.1 along c, with a harmonic mean of 9.38."]}, "run_times": {"this_property": ["r²SCAN single point with band energies, 3 runs (4 atoms, 726 k-points): from 11 s (bands at 126 k-points) to 13 s (bands at 320 k-points) on 4 vCPUs (AMD EPYC), summing to 35 s.", "BoltzTraP2, band interpolation and Boltzmann transport, 2 runs (4 atoms, 7 bands): 13 s (126 irreducible k-points) and 13 s (300 irreducible k-points) on 4 vCPUs (AMD EPYC).", "Together these used 4.1 vCPU-minutes."]}}